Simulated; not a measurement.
{"formula": "Y3Sc3In2", "space_group": "Pmmm", "property": "magnetic ground state among collinear orders", "method": {"name": "r²SCAN", "program": "dft", "known_error": "On metals with no moment on V to Ni or in an f shell in our tests, it told rightly whether a magnet has a net moment or is an antiferromagnet in 4 of 7, gave moments to 7 of 18 that have no magnetic order, and made weak magnets' moments several times too large. Its competing phases and elements may have used any of our builds. Put on one zero, their energies agreed within 0.13 meV per atom in nine of ten, but about one magnetic run in fifty ended in another state."}, "notes": ["The moments are spins alone, and a site's is that within a sphere whose radius is about 0.4 of its atom's shortest bond.", "A label such as Y1 counts that element's sites, in the structure's order.", "The polarisation is averaged over about 0.1 eV.", "r²SCAN can give a metal moments that are too large, or that the real one lacks, and can choose the wrong order."], "caution": "Some of these results are doubtful; see the notes after them.", "values": {"magnetic_order": "ferromagnetic", "kind_of_order_is_decided_in_this_method": true, "net_moment_μB_per_formula_unit": 3.65, "magnetisation_T": 0.2, "site_moments_μB": {"Y1": 0.32, "Y2": 0.32, "Y3": 0.33, "Sc1": 0.54, "Sc2": 0.56, "In": -0.08}, "spin_polarisation_at_fermi_level_percent": 69, "list_of_orders": [{"order": "parallel spins", "energy_meV_per_magnetic_atom": 0}, {"order": "no moments", "energy_meV_per_magnetic_atom": 44}]}, "structure": {"cell": {"a": 4.739, "b": 4.725, "c": 9.321}, "sites": [["Y", "1a", 0, 0, 0], ["Y", "1c", 0, 0, 0.5], ["Y", "1f", 0.5, 0.5, 0], ["Sc", "1h", 0.5, 0.5, 0.5], ["Sc", "2s", 0.5, 0, 0.2581], ["In", "2r", 0, 0.5, 0.2543]], "relaxed_in": "r²SCAN", "starting_structure": "a calculated one from the Alexandria database"}, "ground_state": {"method": "r²SCAN", "program": "dft", "energy_above_hull_meV_per_atom": 45}, "notes_on_the_results": {"notes": ["By their coarse meshes of k-points, the list's energies can be several meV off.", "This is the lowest state found from 12 collinear starts. The list's distances and energies, per Y or Sc atom, are from rougher runs with fewer k-points, on the structure relaxed from parallel spins. With the two compared states relaxed and with the full k-points, the best other state lies 43 meV per Y or Sc atom higher."]}}